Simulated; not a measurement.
{"formula": "Cs2NaHoCl6", "space_group": "Fm-3m", "property": "refractive index and optical absorption", "method": {"name": "r²SCAN+rVV10 by independent particles, moved to HSE06's gap, without excitons, local fields, phonons or spin–orbit coupling", "program": "our DFT code"}, "notes": ["The 4f electrons of Ho are held in the core, so every transition from or to them is missing, and the real crystal can absorb light below these onsets.", "The onsets rest on HSE06's gap, which is too narrow in such halides, and leave out excitons, which lower a real edge and so take back part of that error. In our tests on five, that gap lay from 1.5 eV under the measured edge of absorption to 0.3 above it.", "The remaining notes are on the crystal's structure and ground state.", "Ho is calculated as trivalent, with its 4f electrons held in the core, so their moment and levels are left out. Its PAW file is pslibrary's, regenerated with an added f projector that was set by agreement with VASP.", "The gap in r²SCAN+rVV10 is usually too narrow, but the 4f levels that are left out, above all Pr's and Tb's, can really lie inside a wide gap, and make the real one narrower still."], "values": {"refractive_index_at_long_wavelengths": 1.68, "electronic_permittivity": 2.81, "refractive_index_at_589_nm": 1.7, "abbe_number": 46, "onset_of_direct_absorption_at_1_per_μm_eV": 6.83, "onset_above_band_gap_eV": 0.18, "onset_of_direct_absorption_at_10_per_μm_eV": 6.99, "direct_absorption_at_589_nm_per_μm": 0, "efficiency_of_an_ideal_solar_cell_0.5_μm_thick_by_direct_absorption_percent": 0.0}, "structure": {"cell": {"a": 10.611}, "sites": [["Cs", "8c", 0.25, 0.25, 0.25], ["Na", "4a", 0, 0, 0], ["Ho", "4b", 0.5, 0.5, 0.5], ["Cl", "24e", 0.2548, 0, 0]], "relaxed_in": "r²SCAN+rVV10", "starting_structure": "a calculated one from the Materials Project"}, "ground_state": {"method": "r²SCAN+rVV10", "program": "our DFT code", "energy_above_hull_meV_per_atom": 0, "magnetic_order_without_4f_moments": "none"}, "notes_on_the_results": {"notes": ["Every transition is moved up by 0.89 eV, which makes the least direct gap 6.66 eV, as in HSE06. That is also its band gap.", "The transition across r²SCAN+rVV10's least direct gap, at Γ, is forbidden or nearly so: its Kane energy 2|p|²/m is under 0.01 eV. The first transition at that point whose mean Kane energy is 1 eV or more lies 0.21 eV higher.", "Up to 14 eV, the mean ε₂, smoothed, has peaks of 4.3 at 7.4 eV, 3.6 at 9.3 eV and 4.1 at 9.9 eV."], "on_the_method": {"known_error": "We have no test with 4f electrons held in the core, and in our tests on 54 other crystals with direct gaps over 1.2 eV, it missed the refractive index measured below the gap by 3% on average."}}, "run_times": {"this_property": ["Our DFT code, HSE06 single point with band energies (10 atoms, 16 k-points, bands at 2 k-points): 15 s on 16 vCPUs (AMD EPYC).", "Our DFT code, r²SCAN+rVV10 single point with independent-particle optics, 2 runs (10 atoms, 4×4×4 k-mesh): 18 s (1 k-point for the optics, 38 empty bands) and 75 s (63 empty bands) on 4 vCPUs (AMD EPYC).", "Together these used 10 vCPU-minutes."]}}